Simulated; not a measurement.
{"formula": "Tl2NiRh3F12", "space_group": "R-3m", "property": "magnetic ground state among collinear orders", "method": {"name": "r²SCAN+U (U = 2.4 eV on Ni)", "program": "dft", "known_error": "On oxides and halides with a U in our tests, it told rightly whether a magnet has a net moment or is an antiferromagnet in 158 of 184, missed measured ordered moments by 0.3 μB on average, and gave an order to 10 of 11 that really have none. Its competing phases and elements may have used any of our builds. Put on one zero, their energies agreed within 0.13 meV per atom in nine of ten, but about one magnetic run in fifty ended in another state."}, "notes": ["The moments are spins alone, and a site's is that within a sphere whose radius is about 0.4 of its atom's shortest bond.", "A label such as F1 counts that element's sites, in the structure's order.", "The values with spin–orbit coupling rest on a further run, with no atom moved and the spins started along c. All the others leave it out."], "caution": "Some of these results are doubtful; see the notes after them.", "values": {"magnetic_order": "ferromagnetic", "kind_of_order_is_decided_in_this_method": true, "net_moment_μB_per_formula_unit": 1.0, "magnetisation_T": 0.041, "site_moments_μB": {"Ni": 1.74, "Rh": -0.24, "F1": 0.03}, "spin_polarisation_at_fermi_level_percent": -100, "whole_band_gap_of_the_insulating_spin_eV": 1.74, "with_spin_orbit": {"sizes_of_spin_moments_μB": {"Ni": 1.74, "Rh": 0.24}, "net_spin_moment_μB_per_formula_unit": 0.99}, "without_it_on_the_same_k_points": {"sizes_of_spin_moments_μB": {"Ni": 1.74, "Rh": 0.24}, "net_spin_moment_μB_per_formula_unit": 1.0}}, "structure": {"cell": {"a": 7.426, "c": 17.835}, "sites": [["Tl", "6c", 0, 0, 0.3435], ["Ni", "3a", 0, 0, 0], ["Rh", "9d", 0.5, 0, 0.5], ["F", "18h", 0.1317, 0.8683, 0.9418], ["F", "18h", 0.1305, 0.8695, 0.198]], "relaxed_in": "r²SCAN+U (U = 2.4 eV on Ni)", "starting_structure": "a calculated one from the Alexandria database"}, "ground_state": {"method": "r²SCAN+U", "program": "dft", "energy_above_hull_meV_per_atom": 51}, "notes_on_the_results": {"notes": ["By their coarse meshes of k-points, the list's energies can be several meV off.", "The polarisation is averaged over about 0.1 eV, and is negative since it favours the minority spin.", "This is the lowest state found from 14 collinear starts. The list's distances and energies, per Ni, are from rougher runs with fewer k-points, on the structure relaxed from parallel spins. With the full k-points, and relaxed only where that promised a gain, the best other state lies 5.3 meV per Ni higher. The list leaves out further states, from +74 up.", "The electrons with a U may settle in several states, and this is the lowest that a search found in this cell.", "The ground state's Fermi level lies about 0.2 eV above a gap of about 0.9 eV, with 1 electron between them for every 18 atoms. It is a half-metal, with its gap in the majority spin.", "The crystal comes out as a metal with its U, which suits insulators: a U favours moments, and an order of charges or orbitals that would open a gap can be missed."]}}